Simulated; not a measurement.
{"formula": "Mn4Nb2O9", "space_group": "P-3c1", "property": "the electronic and static permittivities, Born charges and optical vibrations at Γ", "method": {"name": "the dielectric response, starting from the crystal as relaxed in r²SCAN+D4", "program": "our DFT code", "run_in": "r²SCAN+D4, with HSE06's ε∞", "as_run": ["Our DFT code calculated the vibrations at Γ and the Born charges in r²SCAN+D4, from the forces and the Berry phases with atoms moved, for the relaxed crystal, in its magnetic order. Perturbation theory here doesn't take that functional with spin, so the electronic permittivity is HSE06's, on the same structure. In our tests HSE06's electronic permittivity was 5% below the measured one in MnO, and 7 to 25% below PBEsol+U's in four oxides."], "by_quantity": ["birefringence: HSE06, on the structure from r²SCAN+D4, of the electrons alone, at long wavelengths; in size", "electronic permittivity: HSE06, on the structure from r²SCAN+D4", "refractive index: HSE06, on the structure from r²SCAN+D4, of the electrons alone, at long wavelengths"], "in_general": "Perturbation theory gives the electronic permittivity and, except in most magnets, the Born charges. Where it can't take the ground state's functional, another stands in. Harmonic vibrations give the ions' part. Against measurements, r²SCAN's electronic permittivity was typically 5% off (HSE06's 2%), at worst 31% high or 66% low, and the top frequency 3%. Across 120 crystals, r²SCAN's static permittivity was typically 4% off below 20, and 21% above. Our DFT code gives the electrons' response and force constants. A repeat uses VASP. Our own scripts take slopes where runs give only forces or Berry phases, impose symmetry and sum rules, find the modes, and apply Gonze and Lee's formulas."}, "notes": ["Our DFT code calculated the vibrations at Γ and the Born charges in r²SCAN+D4, from the forces and the Berry phases with atoms moved, for the relaxed crystal, in its magnetic order. Perturbation theory here doesn't take that functional with spin, so the electronic permittivity is HSE06's, on the same structure. In our tests HSE06's electronic permittivity was 5% below the measured one in MnO, and 7 to 25% below PBEsol+U's in four oxides."], "values": {"electronic_permittivity": "4.75 (in HSE06, on the structure from r²SCAN+D4)", "static_permittivity": 18.6, "refractive_index": "2.18 (in HSE06, on the structure from r²SCAN+D4)", "birefringence": "0.08 (in HSE06, on the structure from r²SCAN+D4)", "lowest_optical_vibration_at_Γ_in_cm⁻¹": "67 (in r²SCAN+D4)", "highest_vibration_at_Γ_without_the_longitudinal_shift_in_cm⁻¹": "735 (in r²SCAN+D4)", "highest_vibration_at_Γ_with_the_longitudinal_shift_in_cm⁻¹": 752}, "structure": {"cell": {"a": 5.275, "c": 14.246}, "sites": [["Mn", "4d", "1/3", "2/3", 0.0175], ["Mn", "4d", "1/3", "2/3", 0.3017], ["Nb", "4c", 0, 0, 0.1419], ["O", "6f", 0.2806, 0, 0.25], ["O", "12g", 0.0252, 0.3383, 0.9147]], "relaxed_in": "r²SCAN+D4", "starting_structure": "a measured one from the Crystallography Open Database"}, "notes_on_the_results": {"notes": ["Electronic permittivity ε∞, with the ions held: 4.87 in the plane of a and b and 4.52 along c, with a mean of 4.75. Well below the gap and above the vibrations, the mean gives a refractive index of 2.180, and the birefringence is 0.080, with the lower index for a field along c.", "Born charges in e, as means over directions: Mn1 +2.72, Mn2 +2.40 (principal values +1.84, +2.69 and +2.69), Nb +5.86, O1 −2.49 (principal values −3.13, −2.70 and −1.63), O2 −2.42 (principal values −4.05, −1.82 and −1.39).", "Static permittivity, with the ions free and the cell held: 17.5 in the plane of a and b and 20.7 along c, with a mean of 18.6. Of the 13.8 that the ions add to the mean, 2.58 comes from the vibration at 236 cm⁻¹ (kinetic energy 56% O and 42% Mn), 2.48 from that at 258 cm⁻¹ (72% O and 27% Nb) and 1.33 from that at 572 cm⁻¹ (83% O and 16% Nb). The lowest vibration that adds 0.1 or more is at 67 cm⁻¹ (42% Mn, 36% Nb and 22% O), and adds 0.25. The polar vibrations' mean frequency, weighted by what each adds and taken over inverse squares, is 220 cm⁻¹.", "Optical vibrations at Γ, without the longitudinal shift, run from 67 to 735 cm⁻¹, and number 87. The lowest one's kinetic energy is 42% Mn, 36% Nb and 22% O, and the highest one's 95% O. With the field that a long polar wave brings, the highest frequency in any direction is 752 cm⁻¹, and that vibration's kinetic energy is 78% O and 19% Nb.", "For comparison, the crystal was relaxed again and calculated wholly in PBEsol, with a U of 3.9 eV on Mn, without dispersion forces. Its volume there is 2.0% larger. That gives a mean electronic permittivity of 5.26 and a static one of 19.0, with the lowest vibration at 66 cm⁻¹."]}, "run_times": {"this_calculation": ["Our DFT code, r²SCAN+D4 finite-difference Γ-point phonons with their ground state (30 atoms, 50 k-points, spin-polarised): 13 min on 16 vCPUs (AMD EPYC).", "Our DFT code, r²SCAN+D4 single point with Berry-phase polarisation, 16 runs (30 atoms, 72 k-points, spin-polarised): 75 s to 6.2 min each on 16 vCPUs, summing to 59 min.", "Our DFT code, HSE06 single point (30 atoms, 36 k-points, spin-polarised): 86 s on 16 vCPUs (AMD EPYC).", "Our DFT code, HSE06 DFPT permittivity and Born charges with their ground state (30 atoms, 36 k-points, spin-polarised): 16 min on 32 vCPUs (Intel Xeon).", "Our DFT code, PBEsol+U single point (30 atoms, 36 k-points, spin-polarised): 22 s on 4 vCPUs (Intel Xeon).", "Our DFT code, PBEsol+U single point (30 atoms, 144 k-points, spin-polarised): 20 s on 16 vCPUs (AMD EPYC).", "Our DFT code, PBEsol+U relaxation (30 atoms, 36 k-points, spin-polarised, 7 steps): 12 s on 16 vCPUs (AMD EPYC).", "Our DFT code, PBEsol+U single point with band energies, 2 runs (30 atoms, 144 k-points, spin-polarised): 14 s (bands at 4 k-points) and 28 s (bands at 48 k-points) on 16 vCPUs (AMD EPYC).", "Our DFT code, PBEsol+U DFPT Γ-point phonons, permittivity and Born charges with their ground state (30 atoms, 50 k-points, 72-point k-mesh for the field's response in a reduced basis, spin-polarised): 58 min on 16 vCPUs (AMD EPYC).", "Together these used 44 vCPU-hours."]}}